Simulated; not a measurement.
{"formula": "Ca2MgO3", "space_group": "Immm", "property": "elastic stiffness", "method": {"name": "r²SCAN, from the stresses under strains of about 1% with the atoms relaxed, at 0 K", "program": "dft", "known_error": "In our tests of r²SCAN on semiconductors and insulators without moments, the bulk modulus was typically 6% from the measured one (167 crystals), and the shear modulus 4%, mostly too high (57)."}, "notes": ["The constants are the independent ones, in Voigt's notation, with x along a and y in the plane of a and b.", "The first three moduli are a polycrystal's, as Hill's means of Reuss's and Voigt's bounds, and they give the sound speeds and the Debye temperature. The hydrostatic bulk modulus is a single crystal's, in the limit of zero pressure. The minimum conductivity is Cahill's estimate of what vibrations alone would carry in the same solid fully disordered, at high temperature, and isn't the crystal's.", "An elastically stable crystal can still have unstable vibrations.", "The remaining notes are on the crystal's structure and ground state.", "The gap in r²SCAN is typically 20 to 30% too narrow, by our tests."], "structure": {"cell": {"a": 3.237, "b": 4.675, "c": 9.793}, "sites": [["Ca", "4i", 0, 0, 0.3343], ["Mg", "2a", 0, 0, 0], ["O", "2d", 0.5, 0, 0.5], ["O", "4j", 0.5, 0, 0.1514]], "relaxed_in": "r²SCAN", "starting_structure": "a calculated one from the Alexandria database"}, "values": {"bulk_modulus_GPa": 127, "shear_modulus_GPa": 87.0, "young_modulus_GPa": 212, "poisson_ratio": 0.22, "elastically_stable": true, "elastic_constants_GPa": {"C11": 250, "C12": 66.2, "C13": 64.3, "C22": 235, "C23": 69.3, "C33": 258, "C44": 88.6, "C55": 76.6, "C66": 89.9}, "density_g_per_cm3": 3.42, "hydrostatic_bulk_modulus_GPa": 127, "bulk_modulus_bounds_GPa": [127, 127], "shear_modulus_bounds_GPa": [86.7, 87.2], "universal_anisotropy_index": 0.03, "bulk_over_shear_modulus": 1.46, "young_moduli_along_x_y_z_GPa": [223, 206, 229], "linear_compressibilities_along_x_y_z_per_TPa": [2.62, 2.79, 2.47], "longitudinal_sound_speed_km_per_s": 8.43, "transverse_sound_speed_km_per_s": 5.05, "mean_sound_speed_km_per_s": 5.58, "debye_temperature_K": 719, "minimum_lattice_thermal_conductivity_W_per_m_K": 1.9}, "ground_state": {"method": "r²SCAN", "program": "dft", "energy_above_hull_meV_per_atom": 94, "magnetic_order": "none"}, "run_times": {"this_property": ["r²SCAN relaxation in a fixed cell for the elastic constants, 6 runs (6 atoms, 243 k-points): from 9 s (3 steps) to 18 s (4 steps) on 4 vCPUs (AMD EPYC), summing to 76 s."]}}